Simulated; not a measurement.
{"formula": "Ca2AlNbO6", "space_group": "C2/m", "property": "spin–orbit splittings at the band edges", "method": {"name": "r²SCAN with spin–orbit coupling", "program": "dft", "known_error": "In our tests on 11 semiconductors with no atom heavier than tellurium, r²SCAN's split-off energies were typically 5% under the measured ones (in Carrier and Wei, arXiv:cond-mat/0403409), while its gaps are usually too narrow, and its spin splittings have had only one test against measurement (Sakano et al., arXiv:1205.3005)."}, "notes": ["The bands, and so the gap, were made self-consistent with spin–orbit coupling, with no atom moved.", "The crystal has an inversion, which with time reversal keeps every level twofold, so no band's spins are split.", "Coordinates of k are in the reciprocal axes of the conventional cell.", "The remaining notes are on the crystal's structure and ground state.", "In a wide-gap oxide of Ti, V, Nb, Ta, Mo or W, the gap in r²SCAN is typically 0 to 15% below the measured edge of absorption, by our tests."], "caution": "Some of these results are doubtful; see the notes after them.", "values": {"r²SCAN_gap_without_the_coupling_eV": 3.76, "r²SCAN_gap_with_the_coupling_eV": 3.75, "valence_top_at": "zone-boundary point k = (1, 0, 0)", "conduction_bottom_at": "Γ", "valence_spin_splitting_meV": 0, "valence_spin_splitting_coefficient_α_eV_Å": 0, "conduction_spin_splitting_meV": 0, "conduction_spin_splitting_coefficient_α_eV_Å": 0}, "structure": {"cell": {"a": 9.301, "b": 5.403, "c": 5.41, "beta": 125.28}, "sites": [["Ca", "4i", 0.2513, 0, 0.7619], ["Al", "2a", 0, 0, 0], ["Nb", "2d", 0, 0.5, 0.5], ["O", "4i", 0.2454, 0, 0.3243], ["O", "8j", 0.0422, 0.2452, 0.7977]], "relaxed_in": "r²SCAN", "starting_structure": "a calculated one from the Alexandria database"}, "ground_state": {"method": "r²SCAN", "program": "dft", "energy_above_hull_meV_per_atom": 9, "magnetic_order": "none"}, "notes_on_the_results": {"notes": ["Without the coupling, the conduction edge at Γ has three levels within 244 meV. With it, the second pair of levels there lies 171 meV higher than the first, and the third 278 meV higher. The closest fit to one threefold level has a split-off energy of 108 meV, with the reverse of the coupling's sign in p orbitals. That doesn't count as a value, since unrelated levels can fit an energy so far under their spread by chance.", "Without the coupling, the valence edge isn't a threefold level that lies clear of the other bands, so it gets no split-off energy.", "The remaining notes are on the crystal's structure and ground state.", "The crystal lies 9 meV per atom above another structure of this formula, one from Alexandria in space group P2_1/c."]}, "run_times": {"this_property": ["r²SCAN+SOC single point with band energies (10 atoms, 72 k-points, with a search for the band edges over many further k-points): 14 s on 16 vCPUs (AMD EPYC)."]}}